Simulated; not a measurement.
{"formula": "KYMnS3", "space_group": "Cmcm", "property": "electric field gradients and quadrupole couplings", "method": {"name": "r²SCAN+rVV10", "program": "dft", "known_error": "In our tests on 74 crystals, none a known magnet or with a U, 83 quadrupole couplings lay typically 10% from the measured ones, but small ones can be far off, and in four salts with nearly degenerate d orbitals Fe's Mössbauer splittings were mostly 1.6 to 3 times too large."}, "notes": ["The gradients are for atoms at rest. Vzz is the tensor's principal value of largest size. A coupling is the size of eQVzz/h, for the isotope's tabulated quadrupole moment Q (Stone, IAEA, INDC(NDS)-0833, 2021). A site's number counts its element's sites in the structure's order.", "The gradients are those of the magnetic state, whose order, uneven filling of the orbitals or slight distortion can give a site a gradient or an asymmetry that the structure's symmetry forbids. Where it makes a site's atoms differ, the largest is given. An NQR line leaves out the hyperfine field of that order, which would split it.", "The remaining notes are on the crystal's structure and ground state.", "Without a U, the gap in r²SCAN+rVV10 of a compound with moments on an open d shell can be several times too narrow.", "r²SCAN+rVV10 can choose the wrong magnetic order, or give one to a crystal that really has none."], "values": {"sites": {"K": {"Vzz_1e21_V_per_m2": -0.21, "asymmetry": 0.69, "isotope": "39K", "quadrupole_coupling_size_MHz": 0.305, "highest_NQR_line_MHz": 0.164}, "Y": {"Vzz_1e21_V_per_m2": 4.84, "asymmetry": 0.44}, "Mn": {"Vzz_1e21_V_per_m2": -3.66, "asymmetry": 0.15, "Vzz_axis": "along c", "isotope": "55Mn", "quadrupole_coupling_size_MHz": 29.2, "highest_NQR_line_MHz": 8.73}, "S1": {"Vzz_1e21_V_per_m2": 2.28, "asymmetry": 0.16, "isotope": "33S", "quadrupole_coupling_size_MHz": 3.82, "highest_NQR_line_MHz": 1.92}, "S2": {"Vzz_1e21_V_per_m2": 2.73, "asymmetry": 0.05, "isotope": "33S", "quadrupole_coupling_size_MHz": 4.59, "highest_NQR_line_MHz": 2.3}}}, "structure": {"cell": {"a": 3.998, "b": 13.877, "c": 10.607}, "sites": [["K", "4c", 0, 0.2579, 0.25], ["Y", "4a", 0, 0, 0], ["Mn", "4c", 0, 0.5374, 0.25], ["S", "4c", 0, 0.9393, 0.25], ["S", "8f", 0, 0.3735, 0.5628]], "relaxed_in": "r²SCAN+rVV10", "starting_structure": "a calculated one from the Alexandria database"}, "ground_state": {"method": "r²SCAN+rVV10", "program": "dft", "energy_above_hull_meV_per_atom": 38, "magnetic_order": "antiferromagnetic"}, "notes_on_the_results": {"notes": ["By Löwdin's projections, Mn's d orbitals hold 5.43 electrons, and dxy + dx²−y² − (dxz + dyz)/2 − dz² is −0.03, with z along the axis of Vzz. These counts move charge from anions to cations, so they compare only between sites with like neighbours, and to about 0.03 electron. A positive imbalance makes Vzz more positive, but uneven p orbitals, which aren't counted, often outweigh it."]}, "run_times": {"this_property": ["r²SCAN+rVV10 single point with electric field gradients (24 atoms, 72 k-points, spin-polarised): 45 s on 16 vCPUs (Intel Xeon).", "r²SCAN+rVV10 single point (24 atoms, 72 k-points, spin-polarised): 43 s on 16 vCPUs (Intel Xeon).", "Together these used 23 vCPU-minutes."]}}